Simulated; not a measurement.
{"formula": "Pt3CuAu2", "space_group": "P-3m1", "property": "electric field gradients and quadrupole couplings", "method": {"name": "r²SCAN", "program": "dft", "known_error": "These runs use's own PAW data, which differ from the ground state's."}, "notes": ["The gradients are for atoms at rest. Vzz is the tensor's principal value of largest size. A coupling is the size of eQVzz/h, for the isotope's tabulated quadrupole moment Q (Stone, IAEA, INDC(NDS)-0833, 2021). A site's number counts its element's sites in the structure's order.", "Spin–orbit coupling is left out, which can move the gradients at and beside Pt and Au. In our tests it moved some heavy elements' by next to nothing, and Bi's in Bi₂Se₃ by over half."], "caution": "Some of these results are doubtful; see the notes after them.", "structure": {"cell": {"a": 2.793, "c": 13.706}, "sites": [["Pt", "1a", 0, 0, 0], ["Pt", "2d", "1/3", "2/3", 0.3503], ["Cu", "1b", 0, 0, 0.5], ["Au", "2d", "1/3", "2/3", 0.8255]], "relaxed_in": "r²SCAN", "starting_structure": "a calculated one from the Open Quantum Materials Database"}, "values": {"sites": {"Pt1": {"Vzz_1e21_V_per_m2": -6.53, "asymmetry": 0.0}, "Pt2": {"Vzz_1e21_V_per_m2": -4.01, "asymmetry": 0.0}, "Cu": {"Vzz_1e21_V_per_m2": -2.52, "asymmetry": 0.0, "isotope": "63Cu", "quadrupole_coupling_size_MHz": 13.4, "highest_NQR_line_MHz": 6.71}, "Au": {"Vzz_1e21_V_per_m2": -0.62, "asymmetry": 0.0, "Vzz_axis": "along c", "isotope": "197Au", "quadrupole_coupling_size_MHz": 8.14, "highest_NQR_line_MHz": 4.07}}}, "ground_state": {"method": "r²SCAN", "program": "dft", "energy_above_hull_meV_per_atom": 48, "magnetic_order": "none"}, "notes_on_the_results": {"notes": ["At Au, a coarser mesh of k-points changes the gradient by 24%.", "By Löwdin's projections in the DFT code, Au's d orbitals hold 9.74 electrons, and dxy + dx²−y² − (dxz + dyz)/2 − dz² is +0.01, with z along the axis of Vzz. These counts move charge from anions to cations, so they compare only between sites with like neighbours, and to about 0.03 electron. A positive imbalance makes Vzz more positive, but uneven p orbitals, which aren't counted, often outweigh it.", "The gradient at Pt1 and Pt2 is what is left of large parts that cancel.", "The gradient at Au is less sure than the known error says. Those of linear gold(I) were 11 to 38% too small, and those of square-planar gold(III) up to 1.9 mm/s off, most of all where the measured one is near zero.", "At Pt1, Pt2 and Cu, a coarser mesh of k-points may change the gradient by up to a quarter, or by 0.04 × 10²¹ V/m² where it is small.", "We haven't compared a gradient at Pt1 and Pt2 with measurement, so the known error doesn't cover it."]}, "run_times": {"this_property": ["r²SCAN single point with electric field gradients (6 atoms, 4,500 k-points): 39 s on 4 vCPUs (Intel Xeon).", "r²SCAN single point with electric field gradients on a coarser k-mesh as a check (6 atoms, 2,304 k-points): 35 s on 4 vCPUs (Intel Xeon).", "r²SCAN single point (6 atoms, 972 k-points): 19 s on 4 vCPUs (AMD EPYC).", "Together these used 6.2 vCPU-minutes."]}}